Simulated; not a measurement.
{"step": "MoCl2* → MoCl* + Cl*", "covered_by": "C*, 6 in the cell, or 5.3 a nm²", "face": "Mo(110)", "about": "Part of a network of reactions for the thermal atomic layer deposition of Mo on itself. The slab was cut from the crystal at rev-vdW-DF2's lattice (a = 3.149 Å), and is 6.7 Å thick, with its lowest 50% of atoms held. In rev-vdW-DF2's tests of this slab with Cl, CO and an adatom, a finer k-mesh than the energies' moved an energy of adsorption by up to 0.03 eV (1.5%), a wider cell (where the site was the same) by 0.02 eV (0.8%), and more held layers by 0.02 eV (0.9%), where the percentages are of those energies' mean size. ", "method": "Plane-wave PAW DFT in our DFT code. rev-vdW-DF2 made the structures and vibrations, from starts that learned potentials proposed, and r²SCAN+rVV10, optB88-vdW and RPBE are single points on those structures. optB88-vdW is close kin to rev-vdW-DF2, so their agreement shows little. RPBE has no dispersion, so it binds large fragments too weakly, to the slab and to each other. A star marks what is adsorbed. Energies are electronic, with no zero-point energy unless they say so. PET-MAD ran with D3 dispersion. The slab is Mo64, with its lowest 32 atoms held, in a cell of 1.12 nm² by 25 Å, with a dipole correction. Its k-mesh is 2×2 shifted for structures and 3×3 for energies, which are extrapolated from a Gaussian smearing of 0.2 eV. Each energy had a search for lower electronic states. rev-vdW-DF2's also tested for a magnet, and the other methods have spin only where it found one. In a bond or a structure the slab's atoms are marked (s) and the layer's (l), and z is from the slab's highest atom under the layer alone. Atoms count as bonded within 1.22 times the sum of their covalent radii plus 0.1 Å, and hollows of different stacking aren't told apart. Wavenumbers are with the slab held still, so by the reduced mass the stretch of a bond to one of its atoms is too low, by up to about half where that atom is much the lighter. The layer is held still too, so the stretch of a heavy atom's bond to one of its light atoms can be several times too low. The layer's copies are spectators, and whatever the equation names is added to them. Every structure has that same count, which stay whole on the slab but are arranged anew, and its energy is taken against the layer alone, as its own search arranged it, which needn't be the lowest way. What is added can squeeze the spectators into the rest of a small cell, which can cost more than on a wide face at this coverage. Only a metal atom that is added, bare or in a complex, may bond to spectators, and not if one of its ligands is their like. Any other bond to one counts as another species, and so as another step. Whether such a layer would form, or last at a process's temperature, isn't tested here. Each reactant and product is at its lowest found, in a cell of its own with the whole layer.", "the_layer_alone_in_rev-vdW-DF2": {"copies_by_their_bonds": {"C to 5 Mo": 3, "C to 4 Mo": 2, "C to 3 Mo": 1}}, "search": "The learned potential PET-MAD began 18 scans and 40 guesses with the bonds half made, tried tops in 64 further arrangements of the spectators, and refined the lowest. DFT tried 3 of its lowest paths, and a lower one may exist. Moves between sites, of the spectators too, are taken to be faster than the step.", "known_errors": ["Against 15 barriers of small molecules on Ru, Rh, Ir and NiAl, derived from measurements (three are those of functionals that match molecular beams, one of them RPBE), the mean absolute error was 0.41 eV (46% of the mean size) in rev-vdW-DF2, 0.50 (55%) in r²SCAN+rVV10, 0.35 (39%) in optB88-vdW and 0.16 (18%) in RPBE. On average rev-vdW-DF2 put the 7 from the gas 0.56 eV (77%) too low, the 5 splittings on the surface 0.29 eV (31%) too low and the 3 recombinations 0.28 eV (22%) too high. In rev-vdW-DF2, 29 differences between them of over 0.2 eV (0.87 on average) were 58% off, and 86% had the right sign. So rev-vdW-DF2 missed our pass mark (0.2 eV and 25%, with differences under 50% off and 85% right in sign). RPBE met it. Trends between faces are barely tested. No measured case had a halogen, a precursor or a large ligand, or was on Mo or a silicide.", "In all 26 whole reactions that were checked against tabulated enthalpies (of metal halides, carbonyls and RuO₄), all four methods put the way from the gaseous precursor to the film too far uphill, by a mean 1.6 to 1.9 eV a molecule (47% to 57% of the mean size). Their spread doesn't show this error, and how it's shared among the steps is unknown.", "That check is of clean faces. Among spectators only two values were checked, water's binding among O on Ru and CO's barrier to burning among O on Rh (with 0.44 of a layer, against the measured 0.5), and the mean absolute error was 0.18 eV (20% of the mean size) in rev-vdW-DF2, 0.33 (37%) in r²SCAN+rVV10, 0.18 (21%) in optB88-vdW and 0.27 (30%) in RPBE. These are too few for a pass.", "A lower arrangement may exist. A fragment that is no step's reactant has seldom had such a start.", "Of 161 random states and tops on covered faces, a search twice as long from another seed found one lower by over 0.1 eV for 29 (18%), by 1.12 eV at most, and only a higher one for 25. It found one for 1 of the 2 that had none.", "In 14 random cases with no spin in the narrower cells, VASP's r²SCAN+rVV10 gave the saddles' heights over their two ends within 0.008 eV of this program's on average (1.0% of their mean size), and 0.04 eV at worst."], "outcome": "The top is a saddle that was converged on DFT's forces, with a negative curvature along its mode. DFT relaxations from its two sides gave the structures before and after it. Those could stop at 0.05 eV/Å, so either may be a shelf and no true minimum.", "top_above_the_reactants_eV": {"covered": {"rev-vdW-DF2": 0.15, "r²SCAN+rVV10": 0.03, "optB88-vdW": 0.27, "RPBE": 0.02, "range": "0.25 eV, 213% of their mean size (0.24 eV without RPBE)"}, "clean": {"rev-vdW-DF2": 0.38, "r²SCAN+rVV10": 0.35, "optB88-vdW": 0.4, "RPBE": 0.49}}, "top_above_the_products_eV": {"covered": {"rev-vdW-DF2": 1.03, "r²SCAN+rVV10": 0.88, "optB88-vdW": 1.18, "RPBE": 1.07, "range": "0.30 eV, 29% of their mean size (0.30 eV without RPBE)"}, "clean": {"rev-vdW-DF2": 0.34, "r²SCAN+rVV10": 0.36, "optB88-vdW": 0.33, "RPBE": 0.37}}, "reaction_energy_eV": {"covered": {"rev-vdW-DF2": -0.89, "r²SCAN+rVV10": -0.85, "optB88-vdW": -0.91, "RPBE": -1.05, "range": "0.20 eV, 22% of their mean size (0.06 eV without RPBE)", "signs": "agree"}, "clean": {"rev-vdW-DF2": 0.04, "r²SCAN+rVV10": -0.01, "optB88-vdW": 0.06, "RPBE": 0.11}}, "rise_of_the_top_from_the_clean_face_eV": {"rev-vdW-DF2": -0.36, "r²SCAN+rVV10": -0.46, "optB88-vdW": -0.34, "RPBE": -0.7, "range": "0.36 eV, 77% of their mean size (0.12 eV without RPBE)", "signs": "agree"}, "rates": {"about": "By transition-state theory, at kT/h over the highest in free energy of the top and the two sides, with no tunnelling, diffusion or count of equivalent paths. Where two fragments meet, a constant is per site, and is to be multiplied by both coverages. The adsorbate's atoms vibrate harmonically on a rigid slab, with imaginary modes and those under 50 cm⁻¹ raised to that, which understates the entropy of what is loosely bound. They leave out the layer's own vibrations and the entropy of its arrangements.", "°C": [200, 300, 400], "forward": {"rev-vdW-DF2_zero_point_change_to_the_top_eV": 0.0, "rev-vdW-DF2_prefactor_over_the_top_at_300_°C_per_s": "2.1e+12", "log10_rate_constant_per_s": {"rev-vdW-DF2": [10.7, 11.0, 11.2], "r²SCAN+rVV10": [12.0, 12.0, 12.1], "optB88-vdW": [9.4, 9.9, 10.3], "RPBE": [12.1, 12.2, 12.2], "range": [2.7, 2.3, 1.9], "range_without_RPBE": [2.6, 2.1, 1.8]}}, "backward": {"rev-vdW-DF2_zero_point_change_to_the_top_eV": -0.02, "rev-vdW-DF2_prefactor_over_the_top_at_300_°C_per_s": "1.3e+13", "log10_rate_constant_per_s": {"rev-vdW-DF2": [2.2, 4.2, 5.5], "r²SCAN+rVV10": [3.8, 5.5, 6.6], "optB88-vdW": [0.7, 2.9, 4.4], "RPBE": [1.9, 3.9, 5.3], "range": [3.1, 2.6, 2.2], "range_without_RPBE": [3.1, 2.6, 2.2]}}}, "in_rev-vdW-DF2": {"apart": {"MoCl2*": "Mo to 4 Mo; Cl to 2 Mo; Cl to 1 Mo", "MoCl*": "Mo to 4 Mo; Cl to 1 Mo; Mo to a spectator's C (×2)", "Cl*": "Cl to 3 Mo"}, "along_the_path": {"before": {"eV_against_the_top_on_the_structures_mesh": -0.01, "parting_Mo1–Cl2_Å": 2.89, "bonded": "Mo to 3 Mo; Cl to 3 Mo; Mo to a spectator's C (×2)"}, "top": {"eV_against_the_top_on_the_structures_mesh": 0.0, "parting_Mo1–Cl2_Å": 2.97, "bonded": "Mo to 4 Mo; Cl to 3 Mo; Mo to a spectator's C (×2)"}, "after": {"eV_against_the_top_on_the_structures_mesh": -0.73, "parting_Mo1–Cl2_Å": 3.99, "bonded": "Mo to 4 Mo; Cl to 3 Mo; Mo to a spectator's C (×2)"}}, "at_the_top": {"bonds_to_the_slab_Å": {"Mo1–Mo(s)": [2.65, 2.77, 2.8, 3.41], "Cl2–Mo(s)": [2.51, 2.53, 2.88]}, "own_bonds_Å": {"Mo1–Cl2": 2.97, "Mo1–Cl3": 2.3}, "bader_charge_e": 0.13, "bader_charges_e": {"Mo1": 1.23, "Cl2": -0.57, "Cl3": -0.53}, "work_function_eV": {"the_layer_alone": 5.18, "with_it": 5.57}, "wavenumbers_cm-1": "39i 39 71 132 142 222 227 251 401", "to_the_nearest_spectators_Å": ["Mo1–C(l) 1.93", "Mo1–C(l) 1.98", "Mo1–C(l) 3.73"], "structure_Å": "Mo1 0.00 0.00 1.98; Cl2 -2.97 -0.08 1.93; Cl3 -0.31 0.47 4.21; Mo(s) 1.54 -0.96 -0.15; Mo(s) 0.34 1.82 -0.08; Mo(s) -1.22 -0.85 -0.22; Mo(s) -2.38 1.47 0.02; Mo(s) -4.02 -0.84 -0.22; C(l) 1.65 0.68 1.22; C(l) 0.11 -1.82 1.21; C(l) -1.29 3.10 0.34"}}, "doubts": ["Some of these results are doubtful; see the notes after them."], "notes_on_the_results": {"doubts": ["MoCl2*, with the layer, moves an atom of the slab by about 1.54 Å, so it doesn't simply lie on the face as that was cut.", "MoCl*, with the layer, moves an atom of the slab by about 1.07 Å, so it doesn't simply lie on the face as that was cut.", "Cl*, with the layer, moves an atom of the slab by about 1.16 Å, so it doesn't simply lie on the face as that was cut."]}, "run_times": ["a search for a fragment's layers with the learned potential PET-MAD (82 atoms): 2,179 s on 16 vCPUs (AMD EPYC).", "anneals by molecular dynamics, and relaxations with a learned potential, and not DFT (70 atoms): 123 s on one shared H100.", "relaxations with a learned potential, and not DFT (70 atoms): 2 s on one shared H100.", "rev-vdW-DF2 relaxation of a slab in our DFT code, 5 runs (70 atoms): 46 to 122 s each on 16 vCPUs (AMD EPYC).", "rev-vdW-DF2 single point on a slab in our DFT code, with a search for lower electronic states, 4 runs (70 to 73 atoms): 46 to 1,033 s each on 16 vCPUs (AMD EPYC, Intel Xeon).", "a search for a fragment's poses with the learned potential PET-MAD (67 atoms): 93 s on 16 vCPUs (AMD EPYC).", "a search for a step's saddles with the learned potential PET-MAD, 2 runs (67 to 73 atoms): 401 to 663 s each on 16 vCPUs (AMD EPYC).", "a search for a fragment's poses among spectators with the learned potential PET-MAD (73 atoms): 353 s on 16 vCPUs (Intel Xeon).", "rev-vdW-DF2 search for a saddle and its ends in our DFT code, with the learned potential PET-MAD choosing the steps (73 atoms): 3,497 s on 16 vCPUs (AMD EPYC).", "r²SCAN+rVV10 single point on a slab in our DFT code, with a search for lower electronic states, 2 runs (70 to 73 atoms): 275 to 641 s each on 16 vCPUs (Intel Xeon).", "optB88-vdW single point on a slab in our DFT code, with a search for lower electronic states, 2 runs (70 to 73 atoms): 51 to 188 s each on 16 vCPUs (AMD EPYC, Intel Xeon).", "RPBE single point on a slab in our DFT code, with a search for lower electronic states, 2 runs (70 to 73 atoms): 59 to 68 s each on 16 vCPUs (AMD EPYC).", "rev-vdW-DF2 force constants of an adsorbate by finite differences in our DFT code (73 atoms): 547 s on 16 vCPUs (Intel Xeon)."]}